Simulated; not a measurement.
{"formula": "In2Mo3O12", "space_group": "Pbcn", "property": "vacancy", "of": {"defect": "In vacancy", "charge": 0}, "method": {"name": "r²SCAN supercell, relaxed in a fixed cell", "program": "dft", "known_error": "In 25 pure metals the vacancy's energy was 0.3 eV from the measured one on average and up to 1.1 eV off, and five vacancies other than O's in compounds with a gap were 0.2 to 1.1 eV too low; no alloy or metallic compound was checked, and of magnetic compounds only two oxides, whose O vacancies were 0.3 and 0.9 eV too high."}, "notes": ["Only the neutral defect was calculated, though in a crystal with a gap a charged one may cost less.", "The remaining notes are on the crystal's structure and ground state.", "In a wide-gap oxide of Ti, V, Nb, Ta, Mo or W, the gap in r²SCAN is typically 0 to 15% below the measured edge of absorption, by our tests."], "structure": {"cell": {"a": 13.344, "b": 9.674, "c": 9.767}, "sites": [["In", "8d", 0.1193, 0.2492, 0.0373], ["Mo", "4c", 0, 0.9751, 0.25], ["Mo", "8d", 0.1456, 0.3998, 0.3789], ["O", "8d", 0.028, 0.3271, 0.4162], ["O", "8d", 0.0564, 0.1285, 0.8763], ["O", "8d", 0.0926, 0.0811, 0.1754], ["O", "8d", 0.141, 0.4198, 0.9033], ["O", "8d", 0.1755, 0.3666, 0.206], ["O", "8d", 0.2363, 0.3264, 0.4879]], "relaxed_in": "r²SCAN", "starting_structure": "a calculated one from the Materials Cloud three-dimensional crystals database, as copied in the data set Massive Atomic Diversity"}, "values": {"formation_energy_with_its_atom_put_in_its_element_eV": null, "element_as": null, "change_of_net_moment_muB": null}, "ground_state": {"method": "r²SCAN", "program": "dft", "energy_above_hull_meV_per_atom": 0, "magnetic_order": "none"}, "notes_on_the_results": {"notes": ["Its energy isn't settled. Of the 105 atoms over 5.0 Å away, it moves 1 by more than the 0.5 Å that is allowed. The largest such move is O's 2.53 Å, so the supercell may be too small for it, or the crystal unstable. With the atom put back, the supercell doesn't return to the crystal's state, but stays 6.21 eV above it. In a supercell of 136 atoms that repeats every 13.7 Å, the calculation gave 8.51 eV for the vacancy, against tetragonal In (space group I4/mmm). Relaxed again without the vacancy, the supercell stays 6.21 eV above the undistorted crystal, so the vacancy is set against the undistorted one, with only 0.05 eV taken off for that. The cell's net moment changed by 1.00 μB. A lone vacancy's energy in this crystal may be very different, so nothing here counts as a value. A learned potential (PET-OMat) gave DFT its first guess. Four further starting structures for DFT had a new bond between two of the vacancy's anions. One of those gave the lowest form."]}, "run_times": {"this_property": ["The learned potential PET-OMat, relaxations of a supercell with a vacancy (135 atoms, 1 defect position): 9.4 min on 16 vCPUs (AMD EPYC).", "r²SCAN relaxation in a fixed cell, 15 runs (4 k-points): from 2.8 min (135 atoms, 10 steps) to 19 min (135 atoms, spin-polarised, 41 steps) on 16 vCPUs (AMD EPYC), summing to 1.7 h.", "r²SCAN single point, 19 runs: from 16 s (68 atoms, 8 k-points) to 3.3 min (135 atoms, 9 k-points, spin-polarised) on 16 vCPUs (AMD EPYC), summing to 38 min.", "Together these used 40 vCPU-hours.", "Its runs, timed or not, include those on the perfect crystal, but not any shared ones behind its element's energy."]}}